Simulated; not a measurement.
{"formula": "CaSiO3", "space_group": "Imma", "property": "Bader charges", "method": {"name": "r²SCAN, with Bader's analysis of the density", "program": "our DFT code", "known_error": "In our tests on over 100 crystals, our DFT code's and VASP's mean charges of an element differed by 0.01 e in the median, and by about 0.3 e at most, in perchlorates, where our DFT code's match a calculation with all the electrons."}, "notes": ["A Bader charge is not an oxidation state: in a salt it's usually smaller, and in an alloy it also counts how the atoms share the space.", "Our own script averages the atoms' charges, and gives any maximum of the density on a bond between two like atoms of a non-metal or metalloid to those atoms.", "The remaining notes are on the crystal's structure and ground state.", "The gap in r²SCAN is typically 20 to 30% too narrow, by our tests."], "caution": "The crystal's structure or ground state is in some doubt; see the notes after the results.", "values": {"mean_charges_e": {"Ca": 1.59, "Si": 3.35, "O": -1.65}, "mean_basin_volumes_Å3": {"Ca": 10.2, "Si": 2.5, "O": 10.9}}, "structure": {"cell": {"a": 5.05, "b": 7.124, "c": 5.062}, "sites": [["Ca", "4e", 0, 0.25, 0.5005], ["Si", "4a", 0, 0, 0], ["O", "4e", 0, 0.25, 0.0295], ["O", "8g", 0.25, 0.515, 0.25]], "relaxed_in": "r²SCAN", "starting_structure": "a guess, made by putting other elements into a known structure and scaling its cell"}, "ground_state": {"method": "r²SCAN", "program": "our DFT code", "energy_above_hull_meV_per_atom": 194, "magnetic_order": "none"}, "notes_on_the_results": {"notes": ["The remaining notes are on the crystal's structure and ground state.", "The crystal's relaxation began in space group Pnma with 20 atoms in the primitive cell, and ended within 0.03 Å of the higher symmetry of space group Imma.", "The crystal lies 194 meV per atom above another structure of this formula, a measured one (COD 9005777) in space group P-1."]}, "run_times": {"this_property": ["Our DFT code, r²SCAN single point with Bader charges (10 atoms, 432 k-points): 13 s on 4 vCPUs (AMD EPYC)."]}}